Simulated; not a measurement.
{"fragment": "Si2H6", "formula": "Si2H6", "covered_by": "Br*, 7 in the cell, or 6.2 a nm²", "face": "Mo(110)", "about": "Part of a network of reactions for the thermal atomic layer deposition of Mo on itself. The slab was cut from the crystal at rev-vdW-DF2's lattice (a = 3.149 Å), and is 6.7 Å thick, with its lowest 50% of atoms held. In rev-vdW-DF2's tests of this slab with Cl, CO and an adatom, a finer k-mesh than the energies' moved an energy of adsorption by up to 0.03 eV (1.5%), a wider cell (where the site was the same) by 0.02 eV (0.8%), and more held layers by 0.02 eV (0.9%), where the percentages are of those energies' mean size. ", "method": "Plane-wave PAW DFT in our DFT code. rev-vdW-DF2 made the structures and vibrations, from starts that learned potentials proposed, and r²SCAN+rVV10, optB88-vdW and RPBE are single points on those structures. optB88-vdW is close kin to rev-vdW-DF2, so their agreement shows little. RPBE has no dispersion, so it binds large fragments too weakly, to the slab and to each other. A star marks what is adsorbed. Energies are electronic, with no zero-point energy unless they say so. PET-MAD ran with D3 dispersion. The slab is Mo64, with its lowest 32 atoms held, in a cell of 1.12 nm² by 27.5 Å, with a dipole correction. Its k-mesh is 2×2 shifted for structures and 3×3 for energies, which are extrapolated from a Gaussian smearing of 0.2 eV. Each energy had a search for lower electronic states. rev-vdW-DF2's also tested for a magnet, and the other methods have spin only where it found one. In a bond or a structure the slab's atoms are marked (s) and the layer's (l), and z is from the slab's highest atom under the layer alone. Atoms count as bonded within 1.22 times the sum of their covalent radii plus 0.1 Å, and hollows of different stacking aren't told apart. Wavenumbers are with the slab held still, so by the reduced mass the stretch of a bond to one of its atoms is too low, by up to about half where that atom is much the lighter. The layer is held still too, so the stretch of a heavy atom's bond to one of its light atoms can be several times too low. The layer's copies are spectators, and whatever the equation names is added to them. Every structure has that same count, which stay whole on the slab but are arranged anew, and its energy is taken against the layer alone, as its own search arranged it, which needn't be the lowest way. What is added can squeeze the spectators into the rest of a small cell, which can cost more than on a wide face at this coverage. Only a metal atom that is added, bare or in a complex, may bond to spectators, and not if one of its ligands is their like. Any other bond to one counts as another species, and so as another step. Whether such a layer would form, or last at a process's temperature, isn't tested here.", "the_layer_alone_in_rev-vdW-DF2": {"copies_by_their_bonds": {"Br to 3 Mo": 6, "Br to 4 Mo": 1}}, "known_errors": ["Against 9 binding energies of H, O and small molecules on Ru, Rh and Ir, derived from measurements, the mean absolute error was 0.33 eV (29% of the mean size) in rev-vdW-DF2, 0.49 (43%) in r²SCAN+rVV10, 0.33 (29%) in optB88-vdW and 0.29 (25%) in RPBE. In rev-vdW-DF2, all of them were too strong. RPBE's error is mostly that of NH₃ and two alkanes, which it binds too weakly or not at all. In rev-vdW-DF2, 7 differences between them of over 0.2 eV (0.61 on average) were 25% off, and 100% had the right sign. So rev-vdW-DF2 missed our pass mark (0.2 eV and 25%, with differences under 50% off and 85% right in sign). Trends between faces are barely tested. No measured case had a halogen, a precursor or a large ligand, or was on Mo or a compound.", "That check is of clean faces. Among spectators only two values were checked, water's binding among O on Ru and CO's barrier to burning among O on Rh (with 0.44 of a layer, against the measured 0.5), and the mean absolute error was 0.18 eV (20% of the mean size) in rev-vdW-DF2, 0.33 (37%) in r²SCAN+rVV10, 0.18 (21%) in optB88-vdW and 0.27 (30%) in RPBE. These are too few for a pass.", "A lower arrangement may exist. A fragment that is no step's reactant has seldom had such a start.", "Of 161 random states and tops on covered faces, a search twice as long from another seed found one lower by over 0.1 eV for 29 (18%), by 1.12 eV at most, and only a higher one for 25. It found one for 1 of the 2 that had none.", "In 14 random cases with no spin in the narrower cells, VASP's r²SCAN+rVV10 gave the saddles' heights over their two ends within 0.008 eV of this program's on average (1.0% of their mean size), and 0.04 eV at worst."], "search": "The learned potential PET-MAD relaxed 56 starts, and then 32 changes to the lowest. The starts brought the free molecule down onto the layer or into a hole in it, so a lower form may lie behind a barrier. Some were set aside, as it broke up (33 starts). Another learned potential relaxed the lowest again. DFT relaxed 4 of the proposed structures.", "reaction": "Si2H6(g) → Si2H6*", "its_energy_eV": {"covered": {"rev-vdW-DF2": -0.34, "r²SCAN+rVV10": -0.37, "optB88-vdW": -0.45, "RPBE": 0.23, "range": "0.68 eV, 196% of their mean size (0.11 eV without RPBE)", "signs": "differ, but only by RPBE's"}}, "entrance": "PET-MAD pressed the molecule through the layer onto the slab and lifted it off in several ways, and DFT relaxed only the highest point of the lowest one or two, with the height of its centre held and springs that keep its bonds from stretching far, which can raise it. A point whose layer then moved by over 0.8 Å is passed over, so the easiest way in may be lower. It lay 3.7 Å from the slab, and at -0.31 eV against the free molecule in rev-vdW-DF2. So no clear barrier over the gas was seen, but the potential may hide one further in.", "in_rev-vdW-DF2": {"bonded": "it lies clear of the slab", "bonds_to_the_slab_Å": "none, and the nearest contact is 3.48 Å", "own_bonds_Å": {"Si1–H2": 1.49, "Si1–H3": 1.5, "Si1–H4": 1.49, "Si1–Si5": 2.34, "Si5–H6": 1.5, "Si5–H7": 1.49, "Si5–H8": 1.5}, "bader_charge_e": -0.02, "bader_charges_e": {"Si1": 1.93, "H2": -0.65, "H3": -0.65, "H4": -0.65, "Si5": 1.94, "H6": -0.65, "H7": -0.65, "H8": -0.65}, "work_function_eV": {"the_layer_alone": 4.38, "with_it": 4.4}, "wavenumbers_cm-1": "35 45 53 57 66 135 192 363 368 418 609 611 805 884 906 911 922 925 2130 2144 2144 2146 2155 2159", "to_the_nearest_spectators_Å": ["H3–Br(l) 3.59", "Si5–Br(l) 3.99", "Si1–Br(l) 4.00"], "structure_Å": "Si1 0.00 0.00 5.05; H2 -0.18 0.14 6.53; H3 -1.31 0.29 4.39; H4 1.00 1.01 4.60; Si5 0.72 -2.17 4.52; H6 2.06 -2.43 5.13; H7 0.83 -2.33 3.04; H8 -0.25 -3.18 5.04; Br(l) -3.91 1.08 2.04; Br(l) 3.02 -0.12 1.98; Br(l) -0.50 2.56 2.02"}, "notes": ["On the clean face it relaxed to SiH3SiH2* + H*."], "doubts": ["Some of these results are doubtful; see the notes after them."], "notes_on_the_results": {"doubts": ["In rev-vdW-DF2 3 of 4 starts of Si2H6* didn't stay as they were. The lowest of those became SiH3Si* + 3 H*, 2.03 eV below the given state, which may be short-lived.", "On PET-MAD 33 of 56 starts of Si2H6* broke up, so it may split where it reaches the slab, as most of those starts put it in a ready hole in the layer. Its state is only the lowest that stayed whole."]}, "run_times": ["a search for a fragment's layers with the learned potential PET-MAD (78 atoms): 1,186 s on 16 vCPUs (AMD EPYC).", "anneals by molecular dynamics, and relaxations with a learned potential, and not DFT (71 atoms): 87 s on one shared H100.", "relaxations with a learned potential, and not DFT, 2 runs (71 to 79 atoms): 1 to 2 s each on one shared H100.", "rev-vdW-DF2 relaxation of a slab in our DFT code, 8 runs (71 to 79 atoms): 37 to 503 s each on 16 vCPUs (AMD EPYC, Intel Xeon).", "rev-vdW-DF2 single point on a slab in our DFT code, with a search for lower electronic states, 5 runs (71 to 79 atoms): 24 to 661 s each on 16 vCPUs (AMD EPYC, Intel Xeon).", "a search for a fragment's poses with the learned potential PET-MAD (72 atoms): 119 s on 16 vCPUs (AMD EPYC).", "a search for a fragment's poses among spectators with the learned potential PET-MAD (79 atoms): 379 s on 16 vCPUs (AMD EPYC).", "r²SCAN+rVV10 single point on a slab in our DFT code, with a search for lower electronic states, 3 runs (71 to 79 atoms): 136 to 197 s each on 16 vCPUs (AMD EPYC).", "optB88-vdW single point on a slab in our DFT code, with a search for lower electronic states, 3 runs (71 to 79 atoms): 64 to 112 s each on 16 vCPUs (AMD EPYC).", "RPBE single point on a slab in our DFT code, with a search for lower electronic states, 3 runs (71 to 79 atoms): 50 to 66 s each on 16 vCPUs (AMD EPYC, Intel Xeon).", "rev-vdW-DF2 force constants of an adsorbate by finite differences in our DFT code, 2 runs (79 atoms): 340 to 370 s each on 16 vCPUs (AMD EPYC).", "rev-vdW-DF2 relaxation with a molecule's height held in our DFT code, with the learned potential PET-MAD choosing the steps, 2 runs (79 atoms): 99 to 112 s each on 16 vCPUs (AMD EPYC)."]}